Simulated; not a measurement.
{"formula": "Cd(HF)(AsF6)2", "space_group": "P2_1/c", "property": "point defect", "of": {"defect": "interstitial Cd"}, "method": {"name": "r²SCAN supercell at one k-point, searched from several starting structures in PBEsol, corrected for its size, and set against HSE06's band edges", "program": "VASP 6.6.1, with our DFT code for the band edges and the permittivity, and pydefect 0.10.1 for the correction"}, "notes": ["Only its likeliest places were calculated, so a lower one may have been missed. Only the nearest neighbours are listed, so longer bonds may be left out.", "The remaining notes are on the crystal's structure and ground state.", "The gap of a halide in r²SCAN is typically 25 to 35% too narrow, by our tests."], "caution": "Some of these results are doubtful; see the notes after them.", "values": {"stable_charges": null, "transition_levels": null, "formation_energy_with_fermi_level_at_valence_band_top_eV": null, "formation_energy_with_fermi_level_in_mid_gap_eV": null}, "structure": {"cell": {"a": 9.411, "b": 9.345, "c": 10.562, "beta": 104.02}, "sites": [["Cd", "4e", 0.2571, 0.1718, 0.0111], ["As", "4e", 0.0036, 0.6252, 0.2986], ["As", "4e", 0.4919, 0.6667, 0.6766], ["H", "4e", 0.1876, 0.036, 0.5941], ["F", "4e", 0.0476, 0.2249, 0.0756], ["F", "4e", 0.0487, 0.5252, 0.176], ["F", "4e", 0.1054, 0.2588, 0.8166], ["F", "4e", 0.1063, 0.5118, 0.4203], ["F", "4e", 0.1485, 0.0214, 0.2054], ["F", "4e", 0.1502, 0.7341, 0.3126], ["F", "4e", 0.2402, 0.0773, 0.5381], ["F", "4e", 0.3452, 0.723, 0.1569], ["F", "4e", 0.3497, 0.0654, 0.8178], ["F", "4e", 0.3896, 0.5407, 0.5676], ["F", "4e", 0.3954, 0.2069, 0.2201], ["F", "4e", 0.4582, 0.5799, 0.807], ["F", "4e", 0.4621, 0.253, 0.9587]], "relaxed_in": "r²SCAN", "starting_structure": "a measured one from the Crystallography Open Database"}, "ground_state": {"method": "r²SCAN", "program": "our DFT code", "energy_above_hull_meV_per_atom": 0, "magnetic_order": "none"}, "notes_on_the_results": {"notes": ["Charges from +2 to 0 were calculated, in a supercell of 68 atoms whose images lie 9.3 Å apart. There, at one mean-value k-point, away from Γ, VASP relaxed six defect structures with PBEsol, and then, with r²SCAN, the best at each charge that the defect held. A relaxation stops, often at its first step in the second functional, once it is predicted to gain under 4 meV more in the first or 8 meV in the second, and that gain is counted. One that runs out of steps may have up to 50 meV left. The size correction (after Kumagai and Oba) uses a static permittivity taken as 4.4 to 8.2 by axis. In our DFT code's perturbation theory with r²SCAN a polar vibration is too near zero in frequency to fix the permittivity, and that vibration is taken as real and very soft.", "The band edges are HSE06's, by our DFT code, 7.0 eV apart. Aligned by the mean electrostatic potential, HSE06's valence-band top lies 1.16 eV below r²SCAN's, and its conduction-band bottom 0.47 eV above r²SCAN's, whose gap is 5.35 eV with the supercell's settings. Unless it is said below, a deep level stays put while those edges move, so its depth changes by that edge's shift.", "The defect's levels aren't settled, since at a charge of 0 the whole cell rearranged. Started from the same rearrangement, the perfect supercell gains nothing that matters in PBEsol, so the rearrangement is the defect's own, and reaches too far for this cell.", "The study goes on without counting those runs of the defect, so none of the numbers below is settled. That leaves no calculated state at a charge of 0, though one there may be stable. It may lie far lower, so any formation energy below may be far too high, and any charge beyond those that were calculated is a guess. As the Fermi level rises through the gap, the defect's charge goes from +2 to +1, then 0. (+2/+1) lies 3.78 eV above the valence-band top and 3.21 eV below the conduction-band bottom: its electron traps itself on and around one As (one with 6 F neighbours). That comes from the closed shell's own orbital, counted from the band edge, which avoids the self-interaction that spreads such a carrier. This level moves with that edge, so HSE06's shift is no part of its depth. In our tests an electron that spreads this far over its neighbours came out up to 1 eV deeper than in HSE06, where that charge often wasn't stable. (+1/0) isn't settled: at a charge of 0, a state that holds its electron may be missing. It isn't known whether the defect can turn negative.", "At a charge of +2, it has 6 F at 2.19 to 2.41 Å. At a charge of +1 the defect has the trapped electron. 34% of its orbital is on one As, with 56% in all on five F nearby. The As's 6 bonds to F, of 1.69 to 1.89 Å, lengthen by between 0.02 and 0.52 Å. Farther out, one H at 4.12 Å moves most, by 1.10 Å inwards.", "Formation energy, not settled: −0.42 eV with the Fermi level in mid-gap (−7.41 eV at the valence-band top and 3.11 eV or less at the conduction-band bottom), under the conditions of growth that favour the defect most, with a chemical potential, counted from the element at 0 K, of −2.84 eV for Cd, in equilibrium with solid CdF₂ from the Materials Project, solid Cd(AsF₃)(AsF₆)₂ (structure by analogy) and solid Cd(HF₂)₂ from OQMD. Under the conditions that favour it least, it costs 3.41 eV more. Where the energy is below zero, the defect would form until it had moved the Fermi level.", "At a charge of +1 the defect can capture a hole from the valence-band top, which frees 3.78 eV. Its luminescence isn't settled, since its levels aren't, so these numbers are only for information. The atoms then move, by 11.2 amu^½ Å in mass-weighted distance, and give 2.66 eV to phonons, so the emission peaks at 1.12 eV. Of that relaxation, 0.62 eV is the correction for the cell's size, mostly for the ions' polarisation beyond it. The motion and its forces are only those within the cell. By the forces that set off that motion, the phonons' mean energy is 59 meV, and so the Huang–Rhys factor is 45. That makes the band 0.94 eV wide at half its height in the cold, and 1.04 eV at 300 K. The two states' parabolas cross 0.12 eV up, which is the classical barrier to capture without light. Any error in HSE06's gap passes into these energies.", "At a charge of 0 at least one starting structure didn't settle, or rearranged the whole cell, and is left out.", "These further numbers aren't settled. A state at a charge of 0 isn't counted, since the whole cell rearranged. If it is counted, then by r²SCAN's own states, at +2, +1 and 0, without the trapped one, the metastable (+1/0) lies 2.77 eV above the valence-band top, and (+2/0) lies 2.66 eV below the conduction-band bottom. A carrier in a wide orbital is counted from its band edge there, and moves with it from r²SCAN to HSE06. The energy of so spread an electron depends on the cell. At its one k-point, the perfect crystal's lowest empty level lies 0.24 eV above the conduction-band bottom."], "on_the_method": {"known_error": "This sort of defect wasn't checked systematically, but donors' levels deeper than 0.1 eV were 0.4 eV from measured ones on average, and anion vacancies' 0.6 eV; formation energies were 0.5 eV off for Schottky and Frenkel pairs, nearly all in halides, and a like calculation of neutral oxygen vacancies was 0.8 eV off."}}, "run_times": {"this_property": ["Our DFT code, r²SCAN single point (68 atoms, 12 k-points): 10 s on 16 vCPUs (AMD EPYC).", "Our DFT code, HSE06 single point with band energies (68 atoms, 6 k-points, bands at 1 k-point): 4.4 min on 32 vCPUs (Intel Xeon).", "Our DFT code, r²SCAN single point with band energies (68 atoms, 3×3×3 k-mesh, bands at 4 k-points): 13 s on 16 vCPUs (AMD EPYC).", "Our DFT code, r²SCAN DFPT Γ-point phonons, permittivity and Born charges with their ground state (68 atoms, 12 k-points, further k-points of its own for the field's response): 5.4 min on 16 vCPUs (AMD EPYC).", "pydefect, finite-size charge corrections, 14 runs: 3 to 8 s each on 4 vCPUs (AMD EPYC), summing to 66 s.", "Its runs, timed or not, include those on the perfect crystal, and any on an element, but not those behind its hull of competing phases."]}}